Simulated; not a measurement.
{"formula": "La2Pt4Zn3Al", "space_group": "P-4m2", "property": "plasma frequency and Fermi velocity", "method": {"name": "r²SCAN", "program": "The DFT code and BoltzTraP2 26.3.1", "known_error": "In our tests on 28 metals, its plasma frequencies missed the measured ones by 13% in the median and were mostly too high, most of all in the magnets Fe and FeSn, at 1.7 and 2.6 times the measured."}, "notes": ["BoltzTraP2 interpolated the bands from 252 irreducible k-points. The sums over the Fermi surface are at 300 K, without spin–orbit coupling. The plasma frequency is Drude's, unscreened. All electrons are taken to have one mean free path λ, which isn't calculated. Correlations that make electrons heavier are left out."], "structure": {"cell": {"a": 4.25, "c": 10.65}, "sites": [["La", "2g", 0, 0.5, 0.2422], ["Pt", "1a", 0, 0, 0], ["Pt", "1b", 0.5, 0.5, 0], ["Pt", "2g", 0, 0.5, 0.6322], ["Zn", "1c", 0.5, 0.5, 0.5], ["Zn", "2g", 0, 0.5, 0.8698], ["Al", "1d", 0, 0, 0.5]], "relaxed_in": "r²SCAN", "starting_structure": "a calculated one from the Alexandria database"}, "values": {"plasma_frequency_eV": 4.18, "rms_fermi_velocity_1e5_m_per_s": 5.28, "resistivity_times_mean_free_path_1e-16_ohm_m2": 15.4, "lowest_plasma_frequency_eV": 3.45, "highest_plasma_frequency_eV": 4.5, "resistivity_times_mean_free_path_along_best_axis_1e-16_ohm_m2": 13.2, "resistivity_times_mean_free_path_along_worst_axis_1e-16_ohm_m2": 23.2}, "ground_state": {"method": "r²SCAN", "program": "dft", "energy_above_hull_meV_per_atom": 30, "magnetic_order": "none"}, "notes_on_the_results": {"notes": ["The plasma frequency is 4.50 eV in the ab plane and 3.45 along c, with a root mean square of 4.18. On their own k-mesh, these sums have 0.46 states per eV and atom at the Fermi level.", "The resistivity times λ is 13.2 × 10⁻¹⁶ Ω m² in the ab plane and 23.2 along c, with a harmonic mean of 15.4."]}, "run_times": {"this_property": ["r²SCAN single point with band energies (10 atoms, 256 k-points, bands at 50 k-points): 25 s on 4 vCPUs (AMD EPYC).", "r²SCAN single point with band energies, 4 runs (10 atoms, 256 k-points): from 14 s (bands at 115 k-points) to 31 s (bands at 320 k-points) on 16 vCPUs (AMD EPYC), summing to 88 s.", "BoltzTraP2, band interpolation and Boltzmann transport, 3 runs (10 atoms, 10 bands): from 5 s (50 irreducible k-points) to 5 s (252 irreducible k-points) on 4 vCPUs (AMD EPYC), summing to 15 s.", "Together these used 26 vCPU-minutes."]}}